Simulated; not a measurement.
{"formula": "MgCdSeS", "space_group": "R3m", "property": "piezoelectric response", "method": {"name": "r²SCAN+rVV10, from the Berry phases and stresses of strained cells, the Born charges and the vibrations at Γ, at 0 K, with the response to a field in r²SCAN", "program": "dft", "known_error": "In our tests of r²SCAN on three crystals like wurtzite, d₃₃ was 2 to 20% from the measured one, and a soft crystal's coefficients, or those whose electrons' and atoms' parts largely cancel, can be much further off."}, "notes": ["The coefficients are the independent ones of one domain, in Voigt's notation, with x along a and y in the plane of a and b. e is for a held strain, and d for a free crystal. Both change sign in the inverted crystal.", "The remaining notes are on the crystal's structure and ground state.", "The gap in r²SCAN+rVV10 is typically 20 to 30% too narrow, by our tests."], "structure": {"cell": {"a": 4.15, "c": 20.441}, "sites": [["Mg", "3a", 0, 0, 0], ["Cd", "3a", 0, 0, 0.4907], ["Se", "3a", 0, 0, 0.8745], ["S", "3a", 0, 0, 0.3667]], "relaxed_in": "r²SCAN+rVV10", "starting_structure": "a calculated one from the Alexandria database"}, "values": {"largest_longitudinal_e_C_per_m2": 0.34, "largest_longitudinal_d_pC_per_N": 6.4, "largest_shear_d_pC_per_N": 10.8, "size_of_hydrostatic_d_pC_per_N": 0.0, "largest_longitudinal_g_mV_m_per_N": 89.3, "largest_thickness_coupling_k2_percent": 1.8, "largest_shear_thickness_coupling_k2_percent": 4.1, "largest_clamped_film_e31f_C_per_m2": 0.3, "largest_harvesting_figure_GPa": 1.3, "e_C_per_m2": {"e15": 0.12, "e22": 0.22, "e31": 0.16, "e33": -0.34}, "d_pC_per_N": {"d15": 2.9, "d22": 5.0, "d31": 3.2, "d33": -6.4}, "elastic_constants_GPa": {"C11": 84.1, "C12": 44.0, "C13": 39.0, "C33": 91.5, "C44": 14.3, "C14": -7.6}}, "ground_state": {"method": "r²SCAN+rVV10", "program": "dft", "energy_above_hull_meV_per_atom": 68, "magnetic_order": "none"}, "notes_on_the_results": {"notes": ["The longitudinal e is largest in size along c, at −0.34 C/m². Of that, +0.57 comes from the electrons with the atoms held, and −0.91 from the atoms' shifts, to which the vibration at 286 cm⁻¹ (80% Mg and 12% S, by kinetic energy) gives −0.61.", "A plate's most nearly longitudinal thickness vibration has a coupling k² of up to 1.8%, with the plate's normal along c. Along it, the static permittivity with the cell held is 7.7, and the stiffness against stretching is 92 GPa. A shear thickness vibration's k² is up to 4.1%, with the normal along (x, y, z) = (0.00, 0.60, 0.80). Its motion is along (x, y, z) = (0.00, 0.80, −0.59), with an e of 0.27 C/m² in size and a stiffness at zero field of 25.6 GPa. The static permittivity along that normal is 7.8.", "In a film that its substrate holds in the plane, the transverse coefficient e₃₁,f, which is the charge on its faces for a stretch in the plane, is up to 0.30 C/m² in size, with the film's normal along c. With that normal, e₃₁,f is +0.30 C/m² for any stretch in the plane. Of the +0.30, −0.53 comes from the electrons with the atoms held, and +0.83 from the atoms' shifts, to which the vibration at 286 cm⁻¹ (80% Mg and 12% S, by kinetic energy) gives +0.50. The harvesting figure e₃₁,f²/ε is up to 1.3 GPa, with the normal along c, where the film's relative permittivity is 7.9.", "In size, the largest longitudinal d is 6.4 pC/N, along c. The largest voltage coefficient g of a plate with electrodes on its faces, which is d over the free crystal's permittivity, both along its normal, is 89.3 mV m/N, along c. The largest shear coefficient of any cut is 10.8 pC/N in size, with the field along (x, y, z) = (0.00, 0.62, 0.79), and the shear in a plane that contains the field. The hydrostatic coefficient, which is the polarisation that an equal pressure on all sides gives, is 0.0 pC/N in size. For a field along the polar axis, in whichever sense gives the larger result, the least of the three principal strain coefficients is −3.2 pC/N."]}, "run_times": {"this_property": ["r²SCAN+rVV10 finite-difference Γ-point phonons with their ground state (4 atoms, 196 k-points): 27 s on 16 vCPUs (AMD EPYC).", "r²SCAN DFPT permittivity and Born charges with their ground state (4 atoms, 196 k-points, further k-points of its own for the field's response): 42 s on 4 vCPUs (AMD EPYC).", "r²SCAN+rVV10 single point with Berry-phase polarisation, 5 runs (4 atoms, 8×8×8 k-mesh): 31 to 53 s each on 4 vCPUs (AMD EPYC), summing to 3.9 min.", "Together these used 25 vCPU-minutes."]}}